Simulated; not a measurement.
{"series": "recombinative desorption, as a guest atom changes (reaction: Cl* + H* → HCl(g); crystal: Si; face: (001)-2×1; cover of the other sites: none; at the two atoms of one dimer (Si–Cl and Si–H))", "what_changes": "a guest atom", "about": "These values are gathered from the members' own records, and the series may have further members that aren't given here. A pair of members is compared in the methods that have both. The methods disagree on it if two put it in opposite orders, each by more than any stated margin, and it's otherwise too close to tell if one is within that margin. Signs are counted likewise. A percentage is null where the mean size is within the margin. Agreement between methods doesn't show that they're right.", "quantities": [{"quantity": "the barrier from the lowest earlier minimum on the surface to the saddle, in eV", "methods_and_checks": ["Plane-wave PAW DFT on slabs in the DFT code, with no zero-point terms. A learned potential proposed the structures, r²SCAN+rVV10 converged them, and any other method is a single point on those. This sort of step missed our check against measurements. Against 6 measured barriers to the desorption of H₂ from Si, Ge and diamond, and of HCl and HBr from Ge, with zero-point terms added and the lowest of our mechanisms for each, r²SCAN+rVV10 was off by 0.33 eV on average (15% of their mean size), and too high in 4. On the same structures the error was 0.34 eV (15%) in HSE06-D3(BJ), 0.43 eV (19%) in rev-vdW-DF2, 0.49 eV (21%) in RPBE. Of 8 differences over 0.3 eV between those cases, r²SCAN+rVV10 had the right sign in 8, and was off by 0.63 eV (39%) on average. Most of the references rest on desorption peaks with an assumed prefactor, and are uncertain by about 15%. The largest misses, on diamond, are each for one mechanism. RPBE has no dispersion term, so can put a state that dispersion binds, as it does a large adsorbed molecule, far too high. The methods' agreement is therefore also counted without it."], "members": [{"member": "none", "note": "The path rises with no saddle."}, {"member": "with one As atom in the nearest like top site that isn't bonded to the site", "note": "Its own record lists a doubt. Its saddle is very loose, or another motion's.", "r²SCAN+rVV10": 2.79, "HSE06-D3(BJ)": 2.71, "rev-vdW-DF2": 2.54, "RPBE": 2.51}, {"member": "with one As atom just under the site", "note": "The path rises with no saddle."}, {"member": "with one C atom in the nearest like top site that isn't bonded to the site", "note": "The path rises with no saddle."}, {"member": "with one C atom just under the site", "note": "The path rises with no saddle."}, {"member": "with one Ga atom in the nearest like top site that isn't bonded to the site", "note": "The path rises with no saddle."}, {"member": "with one Ga atom just under the site", "note": "The path rises with no saddle."}, {"member": "with one Ge atom in the nearest like top site that isn't bonded to the site", "note": "The path rises with no saddle."}, {"member": "with one Ge atom just under the site", "note": "The path rises with no saddle."}, {"member": "with one P atom in the nearest like top site that isn't bonded to the site", "note": "The path rises with no saddle."}, {"member": "with one P atom just under the site", "note": "The path rises with no saddle."}, {"member": "with one Sb atom in the nearest like top site that isn't bonded to the site", "note": "Its own record lists a doubt. Its saddle is very loose, or another motion's.", "r²SCAN+rVV10": 2.69, "HSE06-D3(BJ)": 2.6, "rev-vdW-DF2": 2.45, "RPBE": 2.43}, {"member": "with one Sb atom just under the site", "note": "The path rises with no saddle."}, {"member": "with one Sn atom in the nearest like top site that isn't bonded to the site", "note": "The path rises with no saddle."}, {"member": "with one Sn atom just under the site", "note": "Its own record lists a doubt. Its saddle is very loose, or another motion's.", "r²SCAN+rVV10": 2.59, "HSE06-D3(BJ)": 2.49, "rev-vdW-DF2": 2.35, "RPBE": 2.32}], "agreement": {"margin": 0.03, "all methods but RPBE": {"on_each_member's_sign": {"agree": 3, "disagree": 0}, "on_each_pair's_order": {"agree": 3, "disagree": 0}}, "all methods": {"on_each_member's_sign": {"agree": 3, "disagree": 0}, "on_each_pair's_order": {"agree": 3, "disagree": 0}}, "HSE06-D3(BJ) against r²SCAN+rVV10": {"on_each_member's_sign": {"agree": 3, "disagree": 0}, "on_each_pair's_order": {"agree": 3, "disagree": 0}, "mean_difference": -0.09, "mean_absolute_difference_as_percent_of_the_mean_size": 3.3, "mean_absolute_difference_in_changes_between_members_as_percent_of_their_mean_size": 10.0}, "rev-vdW-DF2 against r²SCAN+rVV10": {"on_each_member's_sign": {"agree": 3, "disagree": 0}, "on_each_pair's_order": {"agree": 3, "disagree": 0}, "mean_difference": -0.243, "mean_absolute_difference_as_percent_of_the_mean_size": 9.0, "mean_absolute_difference_in_changes_between_members_as_percent_of_their_mean_size": 5.0}, "RPBE against r²SCAN+rVV10": {"on_each_member's_sign": {"agree": 3, "disagree": 0}, "on_each_pair's_order": {"agree": 3, "disagree": 0}, "mean_difference": -0.27, "mean_absolute_difference_as_percent_of_the_mean_size": 10.0, "mean_absolute_difference_in_changes_between_members_as_percent_of_their_mean_size": 10.0}}}, {"quantity": "the largest rise on the whole way from the reactants to the products, any desorption included, in eV", "methods_and_checks": ["Plane-wave PAW DFT on slabs in the DFT code, with no zero-point terms. A learned potential proposed the structures, r²SCAN+rVV10 converged them, and any other method is a single point on those. This sort of step missed our check against measurements. Against 6 measured barriers to the desorption of H₂ from Si, Ge and diamond, and of HCl and HBr from Ge, with zero-point terms added and the lowest of our mechanisms for each, r²SCAN+rVV10 was off by 0.33 eV on average (15% of their mean size), and too high in 4. On the same structures the error was 0.34 eV (15%) in HSE06-D3(BJ), 0.43 eV (19%) in rev-vdW-DF2, 0.49 eV (21%) in RPBE. Of 8 differences over 0.3 eV between those cases, r²SCAN+rVV10 had the right sign in 8, and was off by 0.63 eV (39%) on average. Most of the references rest on desorption peaks with an assumed prefactor, and are uncertain by about 15%. The largest misses, on diamond, are each for one mechanism. RPBE has no dispersion term, so can put a state that dispersion binds, as it does a large adsorbed molecule, far too high. The methods' agreement is therefore also counted without it."], "members": [{"member": "none", "note": "No saddle was found.", "r²SCAN+rVV10": 2.92, "HSE06-D3(BJ)": 2.85, "rev-vdW-DF2": 2.66, "RPBE": 2.31}, {"member": "with one As atom in the nearest like top site that isn't bonded to the site", "note": "Its own record lists a doubt.", "r²SCAN+rVV10": 2.96, "HSE06-D3(BJ)": 2.89, "rev-vdW-DF2": 2.69, "RPBE": 2.52}, {"member": "with one As atom just under the site", "note": "No saddle was found. Its own record lists a doubt. The program warned of one of its states in HSE06-D3(BJ).", "r²SCAN+rVV10": 2.98, "HSE06-D3(BJ)": 2.94, "rev-vdW-DF2": 2.65, "RPBE": 2.32}, {"member": "with one C atom in the nearest like top site that isn't bonded to the site", "note": "No saddle was found.", "r²SCAN+rVV10": 2.94, "HSE06-D3(BJ)": 2.86, "rev-vdW-DF2": 2.68, "RPBE": 2.37}, {"member": "with one C atom just under the site", "note": "No saddle was found.", "r²SCAN+rVV10": 3.12, "HSE06-D3(BJ)": 3.11, "rev-vdW-DF2": 2.86, "RPBE": 2.47}, {"member": "with one Ga atom in the nearest like top site that isn't bonded to the site", "note": "No saddle was found. Its own record lists a doubt.", "r²SCAN+rVV10": 2.93, "HSE06-D3(BJ)": 2.88, "rev-vdW-DF2": 2.67, "RPBE": 2.34}, {"member": "with one Ga atom just under the site", "note": "No saddle was found. Its own record lists a doubt.", "r²SCAN+rVV10": 2.82, "HSE06-D3(BJ)": 2.76, "rev-vdW-DF2": 2.55, "RPBE": 2.27}, {"member": "with one Ge atom in the nearest like top site that isn't bonded to the site", "note": "No saddle was found. Its own record lists a doubt.", "r²SCAN+rVV10": 2.9, "HSE06-D3(BJ)": 2.83, "rev-vdW-DF2": 2.64, "RPBE": 2.29}, {"member": "with one Ge atom just under the site", "note": "No saddle was found. Its own record lists a doubt.", "r²SCAN+rVV10": 2.94, "HSE06-D3(BJ)": 2.85, "rev-vdW-DF2": 2.65, "RPBE": 2.41}, {"member": "with one P atom in the nearest like top site that isn't bonded to the site", "note": "No saddle was found.", "r²SCAN+rVV10": 2.95, "HSE06-D3(BJ)": 2.88, "rev-vdW-DF2": 2.69, "RPBE": 2.38}, {"member": "with one P atom just under the site", "note": "No saddle was found. On a finer k-mesh, r²SCAN+rVV10 gives 2.93 eV. The program warned of one of its states in HSE06-D3(BJ).", "r²SCAN+rVV10": 2.98, "HSE06-D3(BJ)": 2.96, "rev-vdW-DF2": 2.66, "RPBE": 2.31}, {"member": "with one Sb atom in the nearest like top site that isn't bonded to the site", "note": "Its own record lists a doubt.", "r²SCAN+rVV10": 2.98, "HSE06-D3(BJ)": 2.92, "rev-vdW-DF2": 2.71, "RPBE": 2.43}, {"member": "with one Sb atom just under the site", "note": "No saddle was found. Its own record lists a doubt. The program warned of one of its states in HSE06-D3(BJ).", "r²SCAN+rVV10": 2.96, "HSE06-D3(BJ)": 2.92, "rev-vdW-DF2": 2.63, "RPBE": 2.33}, {"member": "with one Sn atom in the nearest like top site that isn't bonded to the site", "note": "No saddle was found.", "r²SCAN+rVV10": 2.88, "HSE06-D3(BJ)": 2.81, "rev-vdW-DF2": 2.63, "RPBE": 2.27}, {"member": "with one Sn atom just under the site", "note": "Its own record lists a doubt.", "r²SCAN+rVV10": 2.87, "HSE06-D3(BJ)": 2.79, "rev-vdW-DF2": 2.59, "RPBE": 2.32}], "agreement": {"margin": 0.03, "all methods but RPBE": {"on_each_member's_sign": {"agree": 15, "disagree": 0}, "on_each_pair's_order": {"agree": 47, "disagree": 6, "too_close_to_tell": 52}}, "all methods": {"on_each_member's_sign": {"agree": 15, "disagree": 0}, "on_each_pair's_order": {"agree": 38, "disagree": 15, "too_close_to_tell": 52}}, "HSE06-D3(BJ) against r²SCAN+rVV10": {"on_each_member's_sign": {"agree": 15, "disagree": 0}, "on_each_pair's_order": {"agree": 66, "disagree": 0, "too_close_to_tell": 39}, "mean_difference": -0.0587, "mean_absolute_difference_as_percent_of_the_mean_size": 2.0, "mean_absolute_difference_in_changes_between_members_as_percent_of_their_mean_size": 35.3}, "rev-vdW-DF2 against r²SCAN+rVV10": {"on_each_member's_sign": {"agree": 15, "disagree": 0}, "on_each_pair's_order": {"agree": 49, "disagree": 0, "too_close_to_tell": 56}, "mean_difference": -0.278, "mean_absolute_difference_as_percent_of_the_mean_size": 9.4, "mean_absolute_difference_in_changes_between_members_as_percent_of_their_mean_size": 39.5}, "RPBE against r²SCAN+rVV10": {"on_each_member's_sign": {"agree": 15, "disagree": 0}, "on_each_pair's_order": {"agree": 49, "disagree": 5, "too_close_to_tell": 51}, "mean_difference": -0.586, "mean_absolute_difference_as_percent_of_the_mean_size": 19.9, "mean_absolute_difference_in_changes_between_members_as_percent_of_their_mean_size": 93.1}}}, {"quantity": "the reaction energy, in eV", "methods_and_checks": ["Plane-wave PAW DFT on slabs in the DFT code, with no zero-point terms. A learned potential proposed the structures, r²SCAN+rVV10 converged them, and any other method is a single point on those. This sort of step missed our check against measurements. Against 6 measured barriers to the desorption of H₂ from Si, Ge and diamond, and of HCl and HBr from Ge, with zero-point terms added and the lowest of our mechanisms for each, r²SCAN+rVV10 was off by 0.33 eV on average (15% of their mean size), and too high in 4. On the same structures the error was 0.34 eV (15%) in HSE06-D3(BJ), 0.43 eV (19%) in rev-vdW-DF2, 0.49 eV (21%) in RPBE. Of 8 differences over 0.3 eV between those cases, r²SCAN+rVV10 had the right sign in 8, and was off by 0.63 eV (39%) on average. Most of the references rest on desorption peaks with an assumed prefactor, and are uncertain by about 15%. The largest misses, on diamond, are each for one mechanism. RPBE has no dispersion term, so can put a state that dispersion binds, as it does a large adsorbed molecule, far too high. The methods' agreement is therefore also counted without it."], "members": [{"member": "none", "r²SCAN+rVV10": 2.92, "HSE06-D3(BJ)": 2.85, "rev-vdW-DF2": 2.66, "RPBE": 2.31}, {"member": "with one As atom in the nearest like top site that isn't bonded to the site", "note": "Its own record lists a doubt.", "r²SCAN+rVV10": 2.96, "HSE06-D3(BJ)": 2.89, "rev-vdW-DF2": 2.69, "RPBE": 2.38}, {"member": "with one As atom just under the site", "note": "Its own record lists a doubt. The program warned of one of its states in HSE06-D3(BJ).", "r²SCAN+rVV10": 2.98, "HSE06-D3(BJ)": 2.94, "rev-vdW-DF2": 2.65, "RPBE": 2.32}, {"member": "with one C atom in the nearest like top site that isn't bonded to the site", "r²SCAN+rVV10": 2.94, "HSE06-D3(BJ)": 2.86, "rev-vdW-DF2": 2.68, "RPBE": 2.37}, {"member": "with one C atom just under the site", "r²SCAN+rVV10": 3.12, "HSE06-D3(BJ)": 3.11, "rev-vdW-DF2": 2.86, "RPBE": 2.47}, {"member": "with one Ga atom in the nearest like top site that isn't bonded to the site", "note": "Its own record lists a doubt.", "r²SCAN+rVV10": 2.93, "HSE06-D3(BJ)": 2.88, "rev-vdW-DF2": 2.67, "RPBE": 2.34}, {"member": "with one Ga atom just under the site", "note": "Its own record lists a doubt.", "r²SCAN+rVV10": 2.82, "HSE06-D3(BJ)": 2.76, "rev-vdW-DF2": 2.55, "RPBE": 2.27}, {"member": "with one Ge atom in the nearest like top site that isn't bonded to the site", "note": "Its own record lists a doubt.", "r²SCAN+rVV10": 2.9, "HSE06-D3(BJ)": 2.83, "rev-vdW-DF2": 2.64, "RPBE": 2.29}, {"member": "with one Ge atom just under the site", "note": "Its own record lists a doubt.", "r²SCAN+rVV10": 2.94, "HSE06-D3(BJ)": 2.85, "rev-vdW-DF2": 2.65, "RPBE": 2.32}, {"member": "with one P atom in the nearest like top site that isn't bonded to the site", "r²SCAN+rVV10": 2.95, "HSE06-D3(BJ)": 2.88, "rev-vdW-DF2": 2.69, "RPBE": 2.38}, {"member": "with one P atom just under the site", "note": "On a finer k-mesh, r²SCAN+rVV10 gives 2.93 eV. The program warned of one of its states in HSE06-D3(BJ).", "r²SCAN+rVV10": 2.98, "HSE06-D3(BJ)": 2.96, "rev-vdW-DF2": 2.66, "RPBE": 2.31}, {"member": "with one Sb atom in the nearest like top site that isn't bonded to the site", "note": "Its own record lists a doubt.", "r²SCAN+rVV10": 2.98, "HSE06-D3(BJ)": 2.92, "rev-vdW-DF2": 2.71, "RPBE": 2.37}, {"member": "with one Sb atom just under the site", "note": "Its own record lists a doubt. The program warned of one of its states in HSE06-D3(BJ).", "r²SCAN+rVV10": 2.96, "HSE06-D3(BJ)": 2.92, "rev-vdW-DF2": 2.63, "RPBE": 2.33}, {"member": "with one Sn atom in the nearest like top site that isn't bonded to the site", "r²SCAN+rVV10": 2.88, "HSE06-D3(BJ)": 2.81, "rev-vdW-DF2": 2.63, "RPBE": 2.27}, {"member": "with one Sn atom just under the site", "note": "Its own record lists a doubt.", "r²SCAN+rVV10": 2.87, "HSE06-D3(BJ)": 2.79, "rev-vdW-DF2": 2.59, "RPBE": 2.28}], "agreement": {"margin": 0.03, "all methods but RPBE": {"on_each_member's_sign": {"agree": 15, "disagree": 0}, "on_each_pair's_order": {"agree": 47, "disagree": 6, "too_close_to_tell": 52}}, "all methods": {"on_each_member's_sign": {"agree": 15, "disagree": 0}, "on_each_pair's_order": {"agree": 42, "disagree": 10, "too_close_to_tell": 53}}, "HSE06-D3(BJ) against r²SCAN+rVV10": {"on_each_member's_sign": {"agree": 15, "disagree": 0}, "on_each_pair's_order": {"agree": 66, "disagree": 0, "too_close_to_tell": 39}, "mean_difference": -0.0587, "mean_absolute_difference_as_percent_of_the_mean_size": 2.0, "mean_absolute_difference_in_changes_between_members_as_percent_of_their_mean_size": 35.3}, "rev-vdW-DF2 against r²SCAN+rVV10": {"on_each_member's_sign": {"agree": 15, "disagree": 0}, "on_each_pair's_order": {"agree": 49, "disagree": 0, "too_close_to_tell": 56}, "mean_difference": -0.278, "mean_absolute_difference_as_percent_of_the_mean_size": 9.4, "mean_absolute_difference_in_changes_between_members_as_percent_of_their_mean_size": 39.5}, "RPBE against r²SCAN+rVV10": {"on_each_member's_sign": {"agree": 15, "disagree": 0}, "on_each_pair's_order": {"agree": 50, "disagree": 2, "too_close_to_tell": 53}, "mean_difference": -0.608, "mean_absolute_difference_as_percent_of_the_mean_size": 20.7, "mean_absolute_difference_in_changes_between_members_as_percent_of_their_mean_size": 56.0}}}]}